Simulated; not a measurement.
{"formula": "Ba6AuN2", "space_group": "C2/m", "property": "relaxed structure and formation energy", "method": {"name": "r²SCAN+rVV10", "program": "dft", "known_error": "On layered crystals in our tests, it missed measured formation enthalpies by 0.08 eV per atom and volumes by 1.9% on average. Its competing phases and elements may have used any of our builds. Put on one zero, their energies agreed within 0.13 meV per atom in nine of ten, but about one magnetic run in fifty ended in another state."}, "notes": ["A learned potential took the relaxation's first steps, and DFT finished it. No distortion of lower symmetry was looked for, except any that an order of spins or orbitals brings, so the crystal may be unstable against one.", "In our tests the cohesive energies of 22 transition metals missed by 0.4 eV per atom on average, and a compound carries its elements' errors in proportion.", "The states at the Fermi level are averaged over about 0.1 eV.", "A label such as Ba1 counts that element's sites, in the structure's order.", "The formation energy is relative to bcc Ba, fcc Au and N₂ molecules."], "caution": "Some of these results are doubtful; see the notes after them.", "structure": {"cell": {"a": 14.887, "b": 4.137, "c": 12.867, "beta": 118.97}, "sites": [["Ba", "4i", 0.0302, 0, 0.2607], ["Ba", "4i", 0.3199, 0, 0.4398], ["Ba", "4i", 0.3125, 0, 0.8588], ["Au", "2a", 0, 0, 0], ["N", "4i", 0.3239, 0, 0.6545]], "relaxed_in": "r²SCAN+rVV10", "before_relaxation": {"source": "a calculated one from the Alexandria database", "space_group": "C2/m", "cell": {"a": 15.192, "b": 4.257, "c": 12.583, "beta": 115.77}, "sites": [["Ba", "4i", 0.0337, 0, 0.2719], ["Ba", "4i", 0.3146, 0, 0.4299], ["Ba", "4i", 0.3212, 0, 0.87], ["Au", "2a", 0, 0, 0], ["N", "4i", 0.3256, 0, 0.6518]]}}, "values": {"formation_energy_eV_per_atom": -0.541, "cohesive_energy_eV_per_atom": 3.51, "band_gap_eV": 0.0, "states_at_fermi_level_per_eV_per_atom": 0.42, "unenhanced_sommerfeld_coefficient_mJ_per_K2_per_mol_of_atoms": 0.99, "density_g_per_cm3": 5.02, "volume_Å3_per_atom": 38.52, "magnetic_order": "ferrimagnetic", "kind_of_order_is_decided_in_this_method": false, "net_moment_μB_per_formula_unit": 0.1, "dimensions_of_bonding": 2, "is_polar": false, "nearest_neighbours_Å": {"Ba–N": 2.72, "Ba–Au": 3.16}, "neighbours": {"Ba1": "2 N at 2.81 Å (95° apart) and 1 Au at 3.16 Å", "Ba2": "3 N (1 at 2.73 and 2 at 2.80 Å) [BaN₃, with angles of 94 and 95°]", "Ba3": "1 N at 2.72 Å and 2 Au at 3.23 Å", "Au": "6 Ba (2 at 3.16 and 4 at 3.23 Å) [octahedron, angles 76 to 104°]", "N": "6 Ba at 2.72 to 2.81 Å [NBa₆ octahedron, angles 85 to 95°]"}, "shortest_distances_of_other_pairs_Å": {"Ba–Ba": 3.76}, "energy_above_hull_meV_per_atom": null}, "notes_on_the_results": {"notes": ["The energy above the hull has no value, since the competing phases weren't searched for spins that no one atom holds, which could lower them too. Nor were the elements, so the formation energy may be too low. The crystal's state without spin lies at least 66 meV per atom above the hull, by our list of measured and predicted phases in the same method, and perhaps much more.", "Through its 2 N, Ba1 shares an edge with 1 Ba, and corners with 8 Ba (Ba–N–Ba 91 to 177°). Through its 3 N, Ba2 shares edges with 3 Ba, and corners with 9 Ba (Ba–N–Ba 91 to 177°). Through its 1 N, Ba3 shares corners with 5 Ba (Ba–N–Ba 91 to 176°). That count leaves out Au.", "The strongest bonds, judged by their lengths, form layers, and the shortest contact between those is Ba–Ba at 4.56 Å.", "The magnetic order is undecided, since the lowest states are too close to rank with confidence. The spin density's absolute value adds up to 1.60 μB per formula unit, and the moments within atomic spheres, without their signs, to 0.06. Before it's relaxed, this state lies 5.9 meV per atom below the one without spin. Another pattern of the spins is too close in energy to rank, so the pattern is in doubt, and with it the bands near the Fermi level. DFT often gives a metal weak moments that the real one lacks, so this one's may not be real.", "The lowest antiferromagnetic state lies 0.6 meV per atom above this one, with the full k-points and before either is relaxed.", "Its bands and formation energy have no values with spin–orbit coupling, since the run with it ended with other moments than the run without, which may or may not be the coupling's doing. Those runs have no gap, with the coupling or without it.", "The Ba–Ba contact of 4.56 Å isn't counted as a bond, but is at most 5% longer than the bonds in Ba metal, so the crystal's bonding may well be three-dimensional after all."]}, "run_times": {"relaxation_and_ground_state": ["The learned potential PET-MAD, first guess at the structure, which DFT may not use (9 atoms): 13 s on 4 vCPUs (AMD EPYC).", "r²SCAN+rVV10 single point, 2 runs (9 atoms): 10 s (108 k-points, light settings) and 29 s (36 k-points, spin-polarised) on 4 vCPUs (AMD EPYC).", "r²SCAN+rVV10 single point (9 atoms, 108 k-points, spin-polarised, light settings): 18 s on 16 vCPUs (AMD EPYC).", "r²SCAN+rVV10 relaxation, 2 runs (9 atoms): 19 s (288 k-points, 3 steps) and 25 s (120 k-points, 8 steps) on 16 vCPUs (AMD EPYC).", "r²SCAN+rVV10 single point, 22 runs: from 35 s (9 atoms, 80 k-points, light settings) to 12 min (9 atoms, 288 k-points, spin-polarised) on 4 vCPUs (Intel Xeon), summing to 78 min.", "r²SCAN+rVV10 single point, 2 runs (9 atoms, 735 k-points, spin-polarised): 95 s to 5.3 min each on 16 vCPUs (Intel Xeon).", "r²SCAN+rVV10 relaxation, 2 runs (9 atoms, 120 k-points, spin-polarised): 3.1 min (2 steps) and 25 min (10 steps) on 4 vCPUs (Intel Xeon).", "r²SCAN+rVV10 relaxation (9 atoms, 288 k-points, spin-polarised, 3 steps): 3.8 min on 16 vCPUs (Intel Xeon).", "r²SCAN+rVV10 single point with band energies (9 atoms, 288 k-points, bands at 232 k-points, spin-polarised): 2.3 min on 16 vCPUs (Intel Xeon).", "r²SCAN+rVV10 single point with density of states (9 atoms, 54 k-points, 432-point k-mesh for the density of states, spin-polarised): 3.7 min on 4 vCPUs (Intel Xeon).", "r²SCAN+rVV10+SOC single point with density of states (9 atoms, 54 k-points, 432-point k-mesh for the density of states): 25 min on 16 vCPUs (Intel Xeon).", "Together these used 18 vCPU-hours."]}}